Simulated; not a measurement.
{"formula": "CsWO2F3", "space_group": "Imma", "property": "band gap", "method": {"name": "HSE06, without phonons or spin–orbit coupling, but for the values that name the coupling", "program": "dft"}, "notes": ["The change that spin–orbit coupling makes to the gap is from HSE06 made self-consistent with it.", "Coordinates of k are in the reciprocal axes of the conventional cell."], "values": {"band_gap_eV": 5.78, "gap_type": "indirect, but nearly direct", "valence_top_at": "zone-boundary point k = (0, 0, 1)", "conduction_bottom_at": "zone-boundary point k = (0, 0.5, 0.5)", "least_direct_gap_eV": 5.81, "least_direct_gap_at": "zone-boundary point k = (0, 0.5, 0.5)", "band_gap_with_spin_orbit_eV": 5.64, "least_direct_gap_with_spin_orbit_eV": 5.67}, "structure": {"cell": {"a": 5.642, "b": 6.387, "c": 14.409}, "sites": [["Cs", "4e", 0, 0.25, 0.6235], ["W", "4e", 0, 0.25, 0.1365], ["O", "8i", 0.2364, 0.25, 0.0615], ["F", "4c", 0.25, 0.25, 0.25], ["F", "8h", 0, 0.0389, 0.8314]], "relaxed_in": "r²SCAN", "starting_structure": "a calculated one from the Open Quantum Materials Database"}, "ground_state": {"method": "r²SCAN", "program": "dft", "energy_above_hull_meV_per_atom": 4, "band_gap_eV": 4.58, "band_gap_with_spin_orbit_eV": 4.43, "magnetic_order": "none"}, "notes_on_the_results": {"on_the_method": {"known_error": "In our tests on 35 oxides of early transition metals to which it gave over 4 eV, HSE06's gap was always wider than the measured one, mostly an edge of absorption, by 1.0 eV on average."}}, "run_times": {"this_property": ["HSE06 single point with band energies, 2 runs (14 atoms): 5 s (16 k-points, bands at 1 k-point) and 10 s (32 k-points, bands at 5 k-points) on 16 vCPUs (AMD EPYC).", "HSE06+SOC single point with band energies (14 atoms, 16 k-points, bands at 1 k-point): 51 s on 16 vCPUs (Intel Xeon).", "Together these used 18 vCPU-minutes."]}}